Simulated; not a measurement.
{"formula": "Zr5Ga2Sn", "space_group": "I4/mcm", "property": "a calculation that gave no result", "of": {"calculation": "magnetocrystalline anisotropy", "settings": {"functional": "r2SCAN", "self-consistent": false}}, "method": {"name": "magnetocrystalline anisotropy, for the crystal as relaxed in r²SCAN", "program": "dft"}, "notes": ["The remaining notes are on the crystal's structure and ground state.", "r²SCAN can give a metal moments that are too large, or that the real one lacks, and can choose the wrong order."], "structure": {"cell": {"a": 7.28, "c": 12.849}, "sites": [["Zr", "4c", 0, 0, 0], ["Zr", "16l", 0.166, 0.666, 0.1458], ["Ga", "8h", 0.3696, 0.8696, 0], ["Sn", "4a", 0, 0, 0.25]], "relaxed_in": "r²SCAN", "starting_structure": "a calculated one from the Alexandria database"}, "ground_state": {"method": "r²SCAN", "program": "dft", "energy_above_hull_meV_per_atom": 19, "magnetic_order": "ferromagnetic"}, "notes_on_the_results": {"notes": ["The anisotropy is not settled, since the spins' response to spin–orbit coupling could not be solved."]}, "run_times": {"this_calculation": ["r²SCAN single point with force-theorem magnetic anisotropy, stopped by an error (16 atoms, 5×5×5 k-mesh, spin-polarised): 46 s on 16 vCPUs (AMD EPYC)."]}}